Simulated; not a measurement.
{"formula": "CaZr(BO3)2", "space_group": "R-3", "property": "refractive index and optical absorption", "method": {"name": "r²SCAN by independent particles, moved to HSE06's gap, without excitons, local fields, phonons or spin–orbit coupling", "program": "dft", "known_error": "In our tests on 54 crystals with direct gaps over 1.2 eV, it missed the refractive index measured below the gap by 3% on average, while Abbe numbers were about a quarter too high, and absorption near the edge was often only half the measured."}, "notes": ["The onsets share the error of HSE06's gap. In our tests on 19 crystals other than halides to which it gave over 6 eV, HSE06 missed the measured gap, mostly an edge of absorption, by 0.65 eV on average, and was usually too narrow.", "Coordinates of k are in the reciprocal axes of the conventional cell.", "The remaining notes are on the crystal's structure and ground state.", "The gap in r²SCAN is typically 20 to 30% too narrow, by our tests."], "values": {"refractive_index_at_long_wavelengths": 1.77, "electronic_permittivity": 3.14, "refractive_index_at_589_nm": 1.79, "refractive_index_at_589_nm_by_polarisation": {"across c": 1.82, "along c": 1.74}, "birefringence_at_long_wavelengths": 0.072, "birefringence_at_589_nm": 0.075, "abbe_number": 52, "onset_of_direct_absorption_at_1_per_μm_eV": 6.33, "onset_above_band_gap_eV": 0.04, "onset_of_direct_absorption_at_10_per_μm_eV": 6.79, "direct_absorption_at_589_nm_per_μm": 0, "efficiency_of_an_ideal_solar_cell_0.5_μm_thick_by_direct_absorption_percent": 0.0}, "structure": {"cell": {"a": 4.938, "c": 16.123}, "sites": [["Ca", "3a", 0, 0, 0], ["Zr", "3b", 0, 0, 0.5], ["B", "6c", 0, 0, 0.2436], ["O", "18f", 0.0331, 0.2937, 0.2441]], "relaxed_in": "r²SCAN", "starting_structure": "a calculated one, made by putting other elements into a structure from the Materials Project or the Crystallography Open Database and relaxing it with the learned potential PET-OMat"}, "ground_state": {"method": "r²SCAN", "program": "dft", "energy_above_hull_meV_per_atom": 9, "magnetic_order": "none"}, "notes_on_the_results": {"notes": ["Every transition is moved up by 1.24 eV, which makes the least direct gap 6.29 eV, as in HSE06. That is also its band gap.", "The transition across r²SCAN's least direct gap, at the zone-boundary point k = (0, 0.5, 1), is weak: its Kane energy 2|p|²/m is 0.21 eV, as a mean over polarisations (0.11 across c and 0.39 along c). The first transition at that point whose mean Kane energy is 1 eV or more lies 1.60 eV higher.", "Some polarisation reaches 1 per μm at 6.31 eV, and at 6.41 eV all of them do, a spread of 0.11 eV. By axis, it is first reached at 6.41 eV across c and 6.31 eV along c.", "Up to 13 eV, the mean ε₂, smoothed, has peaks of 2.7 at 7.2 eV, 3.6 at 7.9 eV, 4.0 at 10.2 eV and 4.1 at 11.2 eV."]}, "run_times": {"this_property": ["HSE06 single point (10 atoms, 4×4×4 k-mesh): 8 s on 16 vCPUs (AMD EPYC).", "r²SCAN single point with independent-particle optics, 2 runs (10 atoms, 196 k-points): 8 s (1 k-point for the optics, 28 empty bands) and 2.7 min (37 empty bands) on 4 vCPUs (AMD EPYC).", "Together these used 14 vCPU-minutes."]}}